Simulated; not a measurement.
{"formula": "Pr(HF)(BF4)2F", "space_group": "P2_1/m", "property": "barrier to an ion's migration", "of": {"ion": "H", "charge": 1, "mechanism": "interstitial", "path": "the easiest"}, "method": {"name": "HSE06 in a supercell, on paths from nudged elastic bands in the learned potential PET-OMat", "program": "Our DFT code, with UPET 0.3.1 and ASE 3.30 for the paths", "known_error": "In our tests on 21 barriers of charged defects in insulators, nearly all of them vacancies, HSE06 missed the measured one by 0.16 eV on average and was too low in 17, where r²SCAN missed by 0.13 eV; the only one of H was an added proton's."}, "notes": ["The barrier is the least energy, above the lowest form of one isolated interstitial, at which the hops that were found join into an endless path. The energy to make the interstitial, its binding to other defects, and zero-point motion are left out.", "The potential's own figures and the hops' lengths come from structures that the learned potential PET-OMat relaxed and DFT didn't. The potential was trained on PBE, and has no notion of charge.", "HSE06 samples the supercell's whole zone with one special k-point.", "Within one search, any second potential only recalculates the energies, with no atom moved, and its figures aren't given here.", "The search follows a limited number of forms and hops, and can miss a lower path.", "Fixed settings of the search for hops, unless a run says otherwise: BFGS relaxes the defect's forms to 0.015 eV/Å or for 150 steps, whichever comes first. Each hop is first relaxed halfway along, in up to 5 of the roomiest ways past the atoms in between. Only hops that may bear on a barrier, and a few more, get a band, by one of those ways. Another way gets one only if its middle lies below that band's top, so a lower way can be missed. A band starts with 5 to 9 images between its ends, and has springs of 1 eV/Å² and the improved tangent. FIRE moves it to 0.3 eV/Å or for 25 steps, and then, with its top image climbing and looser limits for the others, to 0.04 eV/Å or for 80 steps. A band that passes a resting place is split there. A top image that hasn't settled is then moved on its own, by BFGS. A hop is given up if its ends relax to other places, if over 0.12 eV/Å is left on its top image, or if an atom jumps over 2.2 Å between images. In a larger cell BFGS relaxes each form and saddle to 0.01 eV/Å or for 110 steps, with a saddle kept from moving along its unstable mode, or along its band if none is found. It counts as lost there if its fastest atom's distance to one of its 4 nearest neighbours changes by over 0.3 Å. Any band still running 120 minutes into the search is stopped, and so is any relaxation at 180 minutes.", "Fixed settings of the denser bands in PET-OMat: up to 12 hops that still have no saddle, and may decide the easiest path or the barrier that was asked for, get such bands from two starts, and keep the lower. Those have 7 to 35 images between their ends, whatever number the run has set, and springs of 5 eV/Å². FIRE moves them whole for up to 250 steps, and only then do their top images climb, by BFGS. They are given up 220 minutes into the search, and in this potential the search's other two limits on time are 180 minutes longer than usual.", "Fixed settings of DFT's correction of a hop: it takes up to 10 quasi-Newton steps, which start from the potential's force constants and move no atom over 0.2 Å. They end once the next is predicted to change the energy by under 0.02 eV, or 0.06 after the last that is allowed, and that change is added. A saddle whose first forces reach 0.15 eV/Å (rms) is also tested by a step off it, if any step is left. HSE06 takes its own such steps after the semilocal functional's, from that one's geometry and force constants wherever it has settled the cell.", "The remaining notes are on the crystal's structure and ground state.", "Pr is calculated as trivalent, with its 4f electrons held in the core, so their moment and levels are left out. Its PAW file is pslibrary's, regenerated with an added f projector that was set by agreement with VASP.", "Pr's filled 4f level can really lie above the anions' bands, and narrow the gap greatly.", "The gap in r²SCAN is usually too narrow, unless a real 4f level lies inside it."], "caution": "Some of these results are doubtful; see the notes after them.", "values": {"barrier_eV": 0.19, "path_crosses_the_crystal": "along b", "hops_calculated_in_DFT": [{"between": "form A and form A", "length_Å": 3.22, "direction": "along ⟨1 1 −1⟩", "saddle_above_the_lowest_form_eV": 0.19}, {"between": "form C and form D", "length_Å": 2.53, "saddle_above_the_lowest_form_eV": 0.19}, {"between": "form B and form C", "length_Å": 2.27, "saddle_above_the_lowest_form_eV": 0.19}, {"between": "form A and form D", "length_Å": 2.33, "direction": "in the ac plane", "saddle_above_the_lowest_form_eV": 0.19}], "energy_above_the_lowest_form_eV": {"form B": 0.0, "form A": 0.09, "form C": 0.13, "form D": 0.17}, "neighbours_of_the_moving_ion": {"at_the_limiting_saddle": "1 F at 0.94 Å", "nearest_other_atom_there": "F at 2.01 Å", "nearest_F_there_had_they_not_moved": "1.54 Å"}, "by_the_learned_potential_alone": {"barrier_without_size_correction_eV": null, "energies_along_the_limiting_hop_without_size_correction_eV": [0.01, 0.1, 0.2, 0.13, 0.06, 0.07, 0.15, 0.06, 0.0, 0.05, 0.19, 0.17, 0.14], "limiting_hop_bows_by_Å": 0.9}}, "structure": {"cell": {"a": 7.192, "b": 5.928, "c": 8.756, "beta": 112.88}, "sites": [["Pr", "2e", 0.2357, 0.25, 0.1582], ["B", "2e", 0.4219, 0.25, 0.8107], ["B", "2e", 0.739, 0.25, 0.5493], ["H", "2e", 0.9453, 0.25, 0.3636], ["F", "2a", 0, 0, 0], ["F", "2e", 0.2809, 0.25, 0.8868], ["F", "2e", 0.33, 0.25, 0.6428], ["F", "2e", 0.5757, 0.25, 0.3959], ["F", "2e", 0.9192, 0.25, 0.525], ["F", "2e", 0.9522, 0.25, 0.2561], ["F", "4f", 0.2695, 0.5575, 0.3605], ["F", "4f", 0.4527, 0.5573, 0.1322]], "relaxed_in": "r²SCAN", "starting_structure": "a calculated one from the Materials Project"}, "ground_state": {"method": "r²SCAN", "program": "our DFT code", "energy_above_hull_meV_per_atom": 0, "magnetic_order_without_4f_moments": "none"}, "notes_on_the_results": {"notes": ["The supercell has 56 atoms and repeats every 8.9 Å, with the crystal's lattice held. The interstitial is made by adding H⁺, against a uniform background charge. That sets only the whole cell's charge, and a real interstitial may take another. The lattice is r²SCAN's, and HSE06's own could give another barrier. The potential has no notion of charge, so its own energies may be those of another charge.", "As the potential relaxes it in this supercell, without DFT, the interstitial can rest in several forms. Form A is at (0.89, 0.11, 0.11), with 1 F at 1.06 Å, 1 more F at 1.28 Å and 1 H at 2.08 Å. Form B, which is 0.01 eV higher, is at (0.07, 0.75, 0.04), with 2 F at 1.16 Å. Form C, which is 0.12 eV higher, is at (0.12, 0.05, 0.90), with 1 F at 0.99 Å. Form D, which is 0.13 eV higher, is at (0.07, 0.61, 0.14), with 1 F at 1.00 Å. Form E, which is 0.27 eV higher, is at (0.70, 0.12, 0.19), with 1 F at 1.04 Å, 1 more F at 1.33 Å and 1 H at 1.77 Å. Form F, which is 0.27 eV higher, is at (0.11, 0.25, 0.59), with 1 F at 1.06 Å. Form G, which is 0.28 eV higher, is at (0.73, 0.17, 0.04), with 1 F at 0.98 Å. Form H, which is 0.28 eV higher, is at (0.29, 0.13, 0.54), with 1 F at 1.06 Å.", "The path passes a resting place that DFT didn't calculate, and that the potential, on a structure that it alone relaxed, puts within 0.06 eV of the lowest form. If DFT had it lower than that form, the barrier would be higher by the difference.", "The barrier isn't corrected for the strain between the defect and its periodic copies, which is often worth 0.1 eV. The potential's correction, from a cell of 280 atoms (14.8 Å), wasn't applied, since not every form and saddle could be followed into that cell. With the larger cell's energies, the potential's own barrier would go from 0.21 to 0.29 eV. No elastic band was run there, and its forms and saddles were only relaxed again, so one of them may have turned into another.", "In the potential, and before any correction for the cell's size, the limiting hop has a resting place on the way, 0.20 eV below the saddle.", "For comparison, r²SCAN by our DFT code puts the limiting saddle 0.20 eV above the same form of the interstitial, in the same supercell, where HSE06 has 0.19.", "The interstitial and the saddle were both started with a spin, and ended with none.", "On the interstitial as r²SCAN had relaxed it, HSE06 found forces of 0.19 eV/Å (rms), and took 1 step, which moved atoms by up to 0.06 Å. On the saddle as r²SCAN had relaxed it, HSE06 found forces of 0.20 eV/Å (rms), and took 1 step, which moved atoms by up to 0.04 Å.", "Of 80 candidate hops, the potential has a finished band for 17. The search dropped 6 of the 80 beforehand, for lying over about 5 eV halfway or for sliding to another resting place. With no correction for the cell's size, it has the limiting hop's top at 0.20 eV. The lowest hops that this calculation left to the potential are one from form F to form H, of 1.64 Å, with its top at 0.53 eV; one from form A to form F, in which 2 atoms move, but not in step, by 2.27 and 1.83 Å, at 0.60 eV; one from form C to form F, in which 2 atoms move, but not in step, by 2.78 and 1.83 Å, at 0.62 eV. Those with no finished band include one from form E to form G, of 3.42 Å, whose roughly relaxed middle lies at 0.39 eV.", "The limiting hop has another hump, at 0.15 eV in the potential, which DFT didn't calculate, so the barrier may be higher.", "The potential's own barrier has no value, since the interstitial's forms shift against each other by 0.17 eV between supercells of 56 and 280 atoms. Taken as they stand, its energies give 0.21 eV in this supercell."]}, "run_times": {"this_property": ["Our DFT code, HSE06 single point, 21 runs: from 67 s (28 atoms, 12 k-points) to 4.3 min (57 atoms, 1 k-point, spin-polarised, charged cell) on 16 vCPUs, summing to 40 min.", "Our DFT code, r²SCAN single point, 21 runs: from 8 s (28 atoms, 12 k-points) to 35 s (57 atoms, 1 k-point, spin-polarised, charged cell) on 4 vCPUs, summing to 9.5 min.", "The learned potential PET-OMat, relaxations and nudged elastic bands for an interstitial's hops, then single points of the smaller cell in MACE-MPA-0 (57 atoms, at least 17 paths, minima and saddles relaxed again with 281 atoms): 2.3 h on 16 vCPUs (AMD EPYC).", "The learned potential PET-OMat, finite-difference Hessian to precondition DFT's steps, 8 runs (57 atoms): 45 to 61 s each on 4 vCPUs (AMD EPYC), summing to 6.4 min.", "Our DFT code, r²SCAN single point, 2 runs (57 atoms, 1 k-point, spin-polarised, charged cell): 14 to 41 s each on 16 vCPUs (Intel Xeon).", "Together these used 49 vCPU-hours."]}}